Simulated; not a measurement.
{"step": "SiCl2N(CH3)2* → N(CH3)2* + SiCl2*", "face": "C49-TiSi₂(021)", "about": "Part of a network of reactions for the thermal atomic layer deposition of TiSi2 on itself. The slab was cut from the crystal at rev-vdW-DF2's lattice (a = 3.537, b = 13.585, c = 3.572 Å), and is 8.6 Å thick, with its lowest 56% of atoms held and Si outermost. In rev-vdW-DF2 it had the lowest surface energy, by only 0.1%, of 34 endings of 9 low-index faces that aren't polar, each in its smallest cell, at chemical potentials midway between those of the film's equilibria with its two neighbouring solids. In rev-vdW-DF2's tests of this slab with Cl, CO and an adatom, a finer k-mesh than the energies' moved an energy of adsorption by up to 0.010 eV (0.7%), a wider cell (where the site was the same) by 0.01 eV (0.8%), and more held layers by 0.04 eV (3.3%), where the percentages are of those energies' mean size. By rev-vdW-DF2's static energies this ending would take up more Si even at the film's Si-poor limit, so a lone fragment here binds to a face that would probably be partly covered. The solid TiSi2 of a cycle's reactions is the usual form, against which this one's static energy is -0.015 eV an atom in rev-vdW-DF2. The film is taken to be this form of the crystal, though it may grow in another, or be amorphous.", "method": "Plane-wave PAW DFT in our DFT code. rev-vdW-DF2 made the structures and vibrations, from starts that learned potentials proposed, and r²SCAN+rVV10, optB88-vdW and RPBE are single points on those structures. optB88-vdW is close kin to rev-vdW-DF2, so their agreement shows little, and RPBE has no dispersion, so it binds large fragments too weakly. A star marks what is adsorbed. Each fragment is alone in its cell on a clean face, where a film that grows is crowded and rough. Energies are electronic, with no zero-point energy unless they say so. The slab is Ti30Si60, with its lowest 50 atoms held, in a cell of 1.36 nm² by 25 Å, with a dipole correction. Its k-mesh is 2×2 shifted for structures and 3×3 for energies, which are extrapolated from a Gaussian smearing of 0.2 eV. Each energy had a search for lower electronic states. rev-vdW-DF2's also tested for a magnet, and the other methods have spin only where it found one. Wavenumbers are with the slab held still, so by the reduced mass the stretch of a bond to one of its atoms is too low, by up to about half where that atom is much the lighter. Reactants and products are each at their lowest found, and apart, from runs that aren't among those timed here. Atoms count as bonded within 1.22 times the sum of their covalent radii plus 0.1 Å, and hollows of different stacking aren't told apart.", "search": "The learned potential PET-MAD began 18 scans and 40 guesses with the bonds half made, and refined the lowest, which it also tried at 24 other places. Another learned potential climbed from 32 copies of the lowest tops. DFT tried 3 of the lowest paths, and a lower one may exist. Moves between sites and conformers are taken to be faster than the step. One calculator jumped between all these structures, which is the likely cause of any warning on its trajectory's energy.", "known_errors": ["Against 15 barriers of small molecules on Ru, Rh, Ir and NiAl, derived from measurements (three are those of functionals that match molecular beams, one of them RPBE), the mean absolute error was 0.41 eV (46% of the mean size) in rev-vdW-DF2, 0.50 (55%) in r²SCAN+rVV10, 0.35 (39%) in optB88-vdW and 0.16 (18%) in RPBE. On average rev-vdW-DF2 put the 7 from the gas 0.56 eV (77%) too low, the 5 splittings on the surface 0.29 eV (31%) too low and the 3 recombinations 0.28 eV (22%) too high. In rev-vdW-DF2, 29 differences between them of over 0.2 eV (0.87 on average) were 58% off, and 86% had the right sign. So rev-vdW-DF2 missed our pass mark (0.2 eV and 25%, with differences under 50% off and 85% right in sign). RPBE met it. Trends between faces are barely tested. No measured case had a halogen, a precursor or a large ligand, or was on Mo or a silicide.", "A random 162 steps were searched again on PET-MAD alone, about three times as hard and from another seed. In rev-vdW-DF2 its top was over 0.1 eV lower (about 14% of a typical barrier) in 24, and that much higher in 11. Only 10 of the lower ones were converged saddles that lead to the products, and those were at most 0.5 eV lower.", "As a test of the program alone, VASP made r²SCAN+rVV10 single points on the same structures for 1099 steps of smaller fragments without spin. Its barriers differed from our DFT code's by a mean 0.004 eV (0.6% of their mean size), and by at most 0.03."], "outcome": "The top is a saddle that was converged on DFT's forces, with a negative curvature along its mode. DFT relaxations from its two sides gave the structures before and after it. Those could stop at 0.05 eV/Å, so either may be a shelf and no true minimum.", "top_above_the_reactants_eV": {"rev-vdW-DF2": 0.41, "r²SCAN+rVV10": 0.43, "optB88-vdW": 0.38, "RPBE": 0.33, "range": "0.10 eV, 26% of their mean size (0.05 eV without RPBE)"}, "reaction_energy_eV": {"rev-vdW-DF2": -0.32, "r²SCAN+rVV10": -0.49, "optB88-vdW": -0.31, "RPBE": -0.33, "range": "0.18 eV, 50% of their mean size (0.18 eV without RPBE)", "signs": "agree"}, "rates": {"about": "By transition-state theory, at kT/h over the highest in free energy of the top and the two sides, with no tunnelling, diffusion or count of equivalent paths. Where two fragments meet, a constant is per site, and is to be multiplied by both coverages. The adsorbate's atoms vibrate harmonically on a rigid slab, with imaginary modes and those under 50 cm⁻¹ raised to that, which understates the entropy of what is loosely bound.", "°C": [200, 300, 400], "forward": {"rev-vdW-DF2_zero_point_change_to_the_top_eV": -0.05, "rev-vdW-DF2_prefactor_over_the_top_at_300_°C_per_s": "1.9e+13", "log10_rate_constant_per_s": {"rev-vdW-DF2": [9.4, 10.1, 10.6], "r²SCAN+rVV10": [9.2, 9.9, 10.5], "optB88-vdW": [9.8, 10.4, 10.9], "RPBE": [10.3, 10.9, 11.3], "range": [1.1, 1.0, 0.8], "range_without_RPBE": [0.6, 0.5, 0.4]}}, "backward": {"rev-vdW-DF2_zero_point_change_to_the_top_eV": -0.03, "rev-vdW-DF2_prefactor_over_the_top_at_300_°C_per_s": "1.3e+13", "log10_rate_constant_per_s": {"rev-vdW-DF2": [5.6, 6.9, 7.9], "r²SCAN+rVV10": [3.6, 5.3, 6.5], "optB88-vdW": [6.1, 7.3, 8.2], "RPBE": [6.5, 7.7, 8.5], "range": [2.9, 2.4, 2.0], "range_without_RPBE": [2.5, 2.0, 1.7]}}}, "in_rev-vdW-DF2": {"apart": {"SiCl2N(CH3)2*": "N to 1 Si; Si to 1 Si and 1 Ti", "N(CH3)2*": "N to 1 Si and 1 Ti", "SiCl2*": "Si to 2 Si"}, "along_the_path": {"before": {"eV_against_the_top_on_the_structures_mesh": -0.37, "parting_N5–Si10_Å": 1.97, "bonded": "N to 1 Si; Si to 1 Si and 1 Ti"}, "top": {"eV_against_the_top_on_the_structures_mesh": 0.0, "parting_N5–Si10_Å": 2.85, "bonded": "N to 1 Si; Si to 2 Si and 1 Ti"}, "after": {"eV_against_the_top_on_the_structures_mesh": -0.07, "parting_N5–Si10_Å": 3.55, "bonded": "N to 1 Si; Si to 1 Si and 1 Ti"}}, "at_the_top": {"bonds_to_the_slab_Å": {"N5–Si(s)": [1.78], "Si10–Ti(s)": [2.51], "Si10–Si(s)": [2.63, 2.82]}, "own_bonds_Å": {"C1–N5": 1.46, "N5–C6": 1.46, "Si10–Cl11": 2.09, "Si10–Cl12": 2.1}, "bader_charge_e": -0.89, "bader_charges_e": {"C1": 0.33, "N5": -1.39, "C6": 0.33, "Si10": 1.25, "Cl11": -0.74, "Cl12": -0.73}, "work_function_eV": {"clean": 4.95, "with_it": 4.76}, "d_band_centre_of_the_bonded_atoms_when_clean_eV": 1.01, "largest_move_of_a_slab_atom_Å": 0.21, "wavenumbers_cm-1": "74i 47 56 73 102 111 130 131 144 203 219 230 264 293 311 479 488 523 922 1030 1062 1109 1133 1221 1384 1406 1408 1424 1426 1447 2861 2880 2943 2955 2987 3019", "structure_Å": "C1 0.00 0.00 2.74; H2 1.04 0.38 2.77; H3 0.01 -1.02 2.34; H4 -0.38 -0.04 3.77; N5 -0.86 0.86 1.94; C6 -0.95 2.21 2.50; H7 -1.30 2.15 3.54; H8 0.04 2.72 2.49; H9 -1.65 2.83 1.93; Si10 -3.44 -0.19 1.34; Cl11 -2.83 -1.82 2.50; Cl12 -4.41 0.95 2.82; Si(s) -0.99 0.58 0.18; Ti(s) -3.28 0.51 -1.07; Si(s) -5.04 -1.46 -0.31"}}, "run_times": ["a search for a fragment's poses with the learned potential PET-MAD (102 atoms): 560 s on 16 vCPUs (Intel Xeon).", "a search for a step's saddles with the learned potential PET-MAD (102 atoms): 1,126 s on 16 vCPUs (AMD EPYC).", "rev-vdW-DF2 search for a saddle and its ends in our DFT code, with the learned potential PET-MAD choosing the steps (102 atoms): 552 s on 16 vCPUs (AMD EPYC).", "rev-vdW-DF2 relaxation of a slab in our DFT code (90 atoms): 52 s on 16 vCPUs (Intel Xeon).", "rev-vdW-DF2 single point on a slab in our DFT code, with a search for lower electronic states, 3 runs (90 to 102 atoms): 31 to 489 s each on 16 vCPUs (AMD EPYC, Intel Xeon).", "r²SCAN+rVV10 single point on a slab in our DFT code, with a search for lower electronic states, 2 runs (90 to 102 atoms): 119 to 170 s each on 16 vCPUs (AMD EPYC, Intel Xeon).", "optB88-vdW single point on a slab in our DFT code, with a search for lower electronic states, 2 runs (90 to 102 atoms): 33 to 58 s each on 16 vCPUs (AMD EPYC, Intel Xeon).", "RPBE single point on a slab in our DFT code, with a search for lower electronic states, 2 runs (90 to 102 atoms): 44 to 66 s each on 16 vCPUs (AMD EPYC, Intel Xeon).", "searches for saddles and their ends with a learned potential, and not DFT (102 atoms): 38 s on one shared H100.", "rev-vdW-DF2 force constants of an adsorbate by finite differences in our DFT code, 2 runs (102 atoms): 525 to 551 s each on 16 vCPUs (AMD EPYC)."]}